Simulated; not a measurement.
{"formula": "Be(H2PO2)2", "space_group": "P4_12_12", "property": "Raman spectrum", "method": {"name": "harmonic modes at Γ, from force constants by displacements in r²SCAN+rVV10, and Born charges and Raman tensors by perturbation theory in r²SCAN, with Placzek's formula for a powder's areas at 532 nm and 300 K, off resonance", "program": "The DFT code, with our own scripts for the modes, their symmetries and their areas", "known_error": "In our tests on 40 insulators, half of 110 measured Raman lines were met within 1.4%, and nine in ten within 7%; the line of largest area was the one that is measured strongest in 8 of 10 crystals (whose spectra we took from memory), and no efficiency was set against a measured one."}, "notes": ["Strongest means of largest area. Widths aren't calculated, and a narrow line may stand taller.", "Only a few kinds of bond are examined in naming a mode's motion, so it may also stretch others.", "Polar modes are given at their transverse frequencies, with only the Raman area that is scattered within about 15 cm⁻¹ of those. Their longitudinal and oblique waves scatter at other frequencies, and are left out of the lines, the total and the shares.", "Stability away from Γ wasn't calculated.", "The remaining notes are on the crystal's structure and ground state.", "The gap in r²SCAN+rVV10 is typically 20 to 30% too narrow, by our tests."], "caution": "Some of these results are doubtful; see the notes after them.", "structure": {"cell": {"a": 4.998, "c": 19.024}, "sites": [["Be", "4a", 0.01, 0.01, 0], ["H", "8b", 0.0075, 0.1623, 0.1851], ["H", "8b", 0.018, 0.4378, 0.3543], ["P", "8b", 0.0036, 0.4411, 0.1752], ["O", "8b", 0.0565, 0.2197, 0.9362], ["O", "8b", 0.0617, 0.7113, 0.9715]], "relaxed_in": "r²SCAN+rVV10", "starting_structure": "a measured one from the Crystallography Open Database"}, "values": {"lines_allowed_by_symmetry": 81, "strongest_line_cm-1": 2449, "strongest_line_percent_of_area": 27, "strongest_line_efficiency_1e-9_per_cm_per_sr": 110, "total_efficiency_1e-9_per_cm_per_sr": 430, "lines": [{"frequency_cm-1": 34, "symmetry": "B1", "area_percent_of_strongest": null, "kinetic_energy_and_motion": "O 56%, P 36%"}, {"frequency_cm-1": 43, "symmetry": "B2", "area_percent_of_strongest": null, "kinetic_energy_and_motion": "O 55%, P 36%"}, {"frequency_cm-1": 51, "symmetry": "A1", "area_percent_of_strongest": 1, "kinetic_energy_and_motion": "O 47%, P 45%"}, {"frequency_cm-1": 54, "symmetry": "E", "area_percent_of_strongest": "<1", "kinetic_energy_and_motion": "O 50%, P 41%"}, {"frequency_cm-1": 64, "symmetry": "E", "area_percent_of_strongest": "<1", "kinetic_energy_and_motion": "O 65%, P 28%"}, {"frequency_cm-1": 72, "symmetry": "B1", "area_percent_of_strongest": 1, "kinetic_energy_and_motion": "O 56%, P 37%"}, {"frequency_cm-1": 100, "symmetry": "E", "area_percent_of_strongest": "<1", "kinetic_energy_and_motion": "O 61%, P 33%"}, {"frequency_cm-1": 102, "symmetry": "B1", "area_percent_of_strongest": "<1", "kinetic_energy_and_motion": "O 73%, P 18%"}, {"frequency_cm-1": 114, "symmetry": "A1", "area_percent_of_strongest": 1, "kinetic_energy_and_motion": "O 66%, P 30%"}, {"frequency_cm-1": 120, "symmetry": "E", "area_percent_of_strongest": 5, "kinetic_energy_and_motion": "O 61%, P 31%"}, {"frequency_cm-1": 129, "symmetry": "E", "area_percent_of_strongest": "<1", "kinetic_energy_and_motion": "O 70%, P 24%"}, {"frequency_cm-1": 133, "symmetry": "B2", "area_percent_of_strongest": "<1", "kinetic_energy_and_motion": "P 48%, O 42%"}, {"frequency_cm-1": 134, "symmetry": "B1", "area_percent_of_strongest": "<1", "kinetic_energy_and_motion": "O 54%, P 38%"}, {"frequency_cm-1": 165, "symmetry": "A1", "area_percent_of_strongest": 1, "kinetic_energy_and_motion": "P 65%, H 17%, O 15%"}, {"frequency_cm-1": 166, "symmetry": "E", "area_percent_of_strongest": 2, "kinetic_energy_and_motion": "P 63%, H 18%, O 17%"}, {"frequency_cm-1": 166, "symmetry": "B2", "area_percent_of_strongest": "<1", "kinetic_energy_and_motion": "P 59%, O 27%"}, {"frequency_cm-1": 186, "symmetry": "E", "area_percent_of_strongest": "<1", "kinetic_energy_and_motion": "O 39%, P 38%, H 22%"}, {"frequency_cm-1": 209, "symmetry": "B1", "area_percent_of_strongest": 1, "kinetic_energy_and_motion": "O 41%, P 34%, H 23%"}, {"frequency_cm-1": 221, "symmetry": "B2", "area_percent_of_strongest": "<1", "kinetic_energy_and_motion": "O 67%, P 23%"}, {"frequency_cm-1": 240, "symmetry": "E", "area_percent_of_strongest": "<1", "kinetic_energy_and_motion": "O 72%, P 19%"}, {"frequency_cm-1": 243, "symmetry": "A1", "area_percent_of_strongest": 2, "kinetic_energy_and_motion": "O 81%"}, {"frequency_cm-1": 270, "symmetry": "B2", "area_percent_of_strongest": "<1", "kinetic_energy_and_motion": "O 82%"}, {"frequency_cm-1": 272, "symmetry": "E", "area_percent_of_strongest": "<1", "kinetic_energy_and_motion": "O 73%, P 16%"}, {"frequency_cm-1": 276, "symmetry": "A1", "area_percent_of_strongest": 1, "kinetic_energy_and_motion": "O 64%, P 22%"}, {"frequency_cm-1": 326, "symmetry": "B1", "area_percent_of_strongest": "<1", "kinetic_energy_and_motion": "O 72%"}, {"frequency_cm-1": 333, "symmetry": "E", "area_percent_of_strongest": "<1", "kinetic_energy_and_motion": "O 73%"}, {"frequency_cm-1": 372, "symmetry": "A1", "area_percent_of_strongest": 10, "kinetic_energy_and_motion": "O 81%"}, {"frequency_cm-1": 374, "symmetry": "E", "area_percent_of_strongest": "<1", "kinetic_energy_and_motion": "O 82%"}, {"frequency_cm-1": 374, "symmetry": "B2", "area_percent_of_strongest": "<1", "kinetic_energy_and_motion": "O 83%"}, {"frequency_cm-1": 482, "symmetry": "B1", "area_percent_of_strongest": 4, "kinetic_energy_and_motion": "O 64%, P 26%"}, {"frequency_cm-1": 485, "symmetry": "E", "area_percent_of_strongest": "<1", "kinetic_energy_and_motion": "O 63%, P 26%"}, {"frequency_cm-1": 512, "symmetry": "A1", "area_percent_of_strongest": 10, "kinetic_energy_and_motion": "O 70%, P 25%"}, {"frequency_cm-1": 518, "symmetry": "E", "area_percent_of_strongest": 4, "kinetic_energy_and_motion": "O 69%, P 26%"}, {"frequency_cm-1": 524, "symmetry": "B2", "area_percent_of_strongest": "<1", "kinetic_energy_and_motion": "O 69%, P 26%"}, {"frequency_cm-1": 692, "symmetry": "B2", "area_percent_of_strongest": 1, "kinetic_energy_and_motion": "Be 81%"}, {"frequency_cm-1": 692, "symmetry": "E", "area_percent_of_strongest": "<1", "kinetic_energy_and_motion": "Be 80%"}, {"frequency_cm-1": 692, "symmetry": "A1", "area_percent_of_strongest": "<1", "kinetic_energy_and_motion": "Be 81%"}, {"frequency_cm-1": 731, "symmetry": "E", "area_percent_of_strongest": "<1", "kinetic_energy_and_motion": "Be 78%"}, {"frequency_cm-1": 733, "symmetry": "B1", "area_percent_of_strongest": "<1", "kinetic_energy_and_motion": "Be 78%"}, {"frequency_cm-1": 736, "symmetry": "B1", "area_percent_of_strongest": "<1", "kinetic_energy_and_motion": "Be 68%, H 16%"}, {"frequency_cm-1": 738, "symmetry": "E", "area_percent_of_strongest": "<1", "kinetic_energy_and_motion": "Be 69%, H 15%"}, {"frequency_cm-1": 818, "symmetry": "A1", "area_percent_of_strongest": 3, "kinetic_energy_and_motion": "H 67%, P 18%"}, {"frequency_cm-1": 823, "symmetry": "E", "area_percent_of_strongest": "<1", "kinetic_energy_and_motion": "H 65%, P 18%"}, {"frequency_cm-1": 832, "symmetry": "B2", "area_percent_of_strongest": "<1", "kinetic_energy_and_motion": "H 65%, P 20%, O 15%"}, {"frequency_cm-1": 836, "symmetry": "B1", "area_percent_of_strongest": "<1", "kinetic_energy_and_motion": "H 51%, O 20%, P 16%"}, {"frequency_cm-1": 842, "symmetry": "E", "area_percent_of_strongest": "<1", "kinetic_energy_and_motion": "H 51%, O 21%, P 17%"}, {"frequency_cm-1": 935, "symmetry": "B1", "area_percent_of_strongest": "<1", "kinetic_energy_and_motion": "H 94%"}, {"frequency_cm-1": 936, "symmetry": "E", "area_percent_of_strongest": 7, "kinetic_energy_and_motion": "H 94%"}, {"frequency_cm-1": 937, "symmetry": "A1", "area_percent_of_strongest": 1, "kinetic_energy_and_motion": "H 94%"}, {"frequency_cm-1": 946, "symmetry": "E", "area_percent_of_strongest": "<1", "kinetic_energy_and_motion": "H 94%"}, {"frequency_cm-1": 946, "symmetry": "B2", "area_percent_of_strongest": 16, "kinetic_energy_and_motion": "H 94%"}, {"frequency_cm-1": 1078, "symmetry": "E", "area_percent_of_strongest": 2, "kinetic_energy_and_motion": "H 73%"}, {"frequency_cm-1": 1079, "symmetry": "B1", "area_percent_of_strongest": "<1", "kinetic_energy_and_motion": "H 65%, O 16%, P 15%"}, {"frequency_cm-1": 1081, "symmetry": "B2", "area_percent_of_strongest": 1, "kinetic_energy_and_motion": "H 83%"}, {"frequency_cm-1": 1085, "symmetry": "E", "area_percent_of_strongest": 4, "kinetic_energy_and_motion": "H 79%"}, {"frequency_cm-1": 1088, "symmetry": "A1", "area_percent_of_strongest": 6, "kinetic_energy_and_motion": "H 80%"}, {"frequency_cm-1": 1119, "symmetry": "A1", "area_percent_of_strongest": 43, "kinetic_energy_and_motion": "O 77%"}, {"frequency_cm-1": 1120, "symmetry": "E", "area_percent_of_strongest": 5, "kinetic_energy_and_motion": "O 65%, H 23%"}, {"frequency_cm-1": 1122, "symmetry": "B1", "area_percent_of_strongest": 3, "kinetic_energy_and_motion": "O 57%, H 27%"}, {"frequency_cm-1": 1124, "symmetry": "B2", "area_percent_of_strongest": 1, "kinetic_energy_and_motion": "H 54%, O 43%"}, {"frequency_cm-1": 1126, "symmetry": "E", "area_percent_of_strongest": 5, "kinetic_energy_and_motion": "H 48%, O 43%"}, {"frequency_cm-1": 1137, "symmetry": "E", "area_percent_of_strongest": 2, "kinetic_energy_and_motion": "H 95%"}, {"frequency_cm-1": 1138, "symmetry": "A1", "area_percent_of_strongest": 3, "kinetic_energy_and_motion": "H 89%"}, {"frequency_cm-1": 1139, "symmetry": "B1", "area_percent_of_strongest": "<1", "kinetic_energy_and_motion": "H 92%"}, {"frequency_cm-1": 1150, "symmetry": "E", "area_percent_of_strongest": 7, "kinetic_energy_and_motion": "H 44%, O 37%, P 18%"}, {"frequency_cm-1": 1154, "symmetry": "B2", "area_percent_of_strongest": 1, "kinetic_energy_and_motion": "O 45%, H 34%, P 21%"}, {"frequency_cm-1": 1160, "symmetry": "B2", "area_percent_of_strongest": 4, "kinetic_energy_and_motion": "O 55%, P 31%"}, {"frequency_cm-1": 1161, "symmetry": "E", "area_percent_of_strongest": "<1", "kinetic_energy_and_motion": "O 59%, P 34%"}, {"frequency_cm-1": 1162, "symmetry": "A1", "area_percent_of_strongest": 1, "kinetic_energy_and_motion": "O 59%, P 36%"}, {"frequency_cm-1": 1172, "symmetry": "B1", "area_percent_of_strongest": "<1", "kinetic_energy_and_motion": "O 63%, P 36%"}, {"frequency_cm-1": 1173, "symmetry": "E", "area_percent_of_strongest": 3, "kinetic_energy_and_motion": "O 64%, P 34%"}, {"frequency_cm-1": 2447, "symmetry": "B1", "area_percent_of_strongest": 18, "kinetic_energy_and_motion": "H 97%; stretches P–H"}, {"frequency_cm-1": 2448, "symmetry": "E", "area_percent_of_strongest": "<1", "kinetic_energy_and_motion": "H 97%; stretches P–H"}, {"frequency_cm-1": 2449, "symmetry": "A1", "area_percent_of_strongest": 100, "kinetic_energy_and_motion": "H 97%; stretches P–H"}, {"frequency_cm-1": 2453, "symmetry": "E", "area_percent_of_strongest": 1, "kinetic_energy_and_motion": "H 97%; stretches P–H"}, {"frequency_cm-1": 2453, "symmetry": "B2", "area_percent_of_strongest": "<1", "kinetic_energy_and_motion": "H 97%; stretches P–H"}, {"frequency_cm-1": 2477, "symmetry": "A1", "area_percent_of_strongest": 77, "kinetic_energy_and_motion": "H 97%; stretches P–H"}, {"frequency_cm-1": 2478, "symmetry": "E", "area_percent_of_strongest": 4, "kinetic_energy_and_motion": "H 97%; stretches P–H"}, {"frequency_cm-1": 2478, "symmetry": "B1", "area_percent_of_strongest": "<1", "kinetic_energy_and_motion": "H 97%; stretches P–H"}, {"frequency_cm-1": 2483, "symmetry": "B2", "area_percent_of_strongest": "<1", "kinetic_energy_and_motion": "H 96%; stretches P–H"}, {"frequency_cm-1": 2483, "symmetry": "E", "area_percent_of_strongest": 2, "kinetic_energy_and_motion": "H 96%; stretches P–H"}], "optical_modes_by_where_symmetry_allows_them": {"Raman": "16A1 + 17B1 + 16B2", "infrared": "16A2", "Raman and infrared": "32E"}, "mean_electronic_permittivity": 2.46}, "ground_state": {"method": "r²SCAN+rVV10", "program": "dft", "energy_above_hull_meV_per_atom": 32, "magnetic_order": "none"}, "notes_on_the_results": {"notes": ["Its lines under 50 cm⁻¹ aren't counted among the strongest, in the shares or in the efficiencies. They lie close to the laser's own line, and their areas go nearly as the inverse square of an unsure frequency. As calculated, and in percent of the strongest line above 50 cm⁻¹, those areas are 1 at 34 and under 1 at 43 cm⁻¹.", "The line at 2477 cm⁻¹ is 77% as strong as the strongest, so the calculation's error could make them change places.", "In the vibration at 2449 cm⁻¹, with the largest move of an atom taken as 0.1 Å, the first-order changes of length include +0.01 to +0.10 Å for P–H (1.40 to 1.41 Å long).", "For the three strongest lines above 50 cm⁻¹, the sites with at least 15% of the kinetic energy are: H1 (95%) in the A1 line at 2449 cm⁻¹; H2 (95%) in the A1 line at 2477 cm⁻¹; O1 (43%) and O2 (34%) in the A1 line at 1119 cm⁻¹. An element's sites are numbered in the structure's order.", "The remaining notes are on the crystal's structure and ground state.", "Its volume ends 6% smaller than in the measured structure from which it began. The calculation leaves out thermal and zero-point expansion."]}, "run_times": {"this_property": ["r²SCAN+rVV10 finite-difference Γ-point phonons with their ground state (44 atoms, 32 k-points): 3.8 min on 16 vCPUs (AMD EPYC).", "r²SCAN DFPT permittivity and Born charges with their ground state (44 atoms, 32 k-points, further k-points of its own for the field's response): 13 s on 16 vCPUs (AMD EPYC).", "r²SCAN DFPT Raman tensors and χ⁽²⁾ with their ground state (44 atoms, 16 k-points, further k-points of its own for the field's response): 37 s on 16 vCPUs (Intel Xeon).", "Together these used 74 vCPU-minutes."]}}